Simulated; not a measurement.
{"formula": "YBiO2F2", "space_group": "P-4m2", "property": "vacancy", "of": {"defect": "Y vacancy", "charge": 0}, "method": {"name": "r²SCAN supercell, relaxed in a fixed cell", "program": "dft", "known_error": "In 25 pure metals the vacancy's energy was 0.3 eV from the measured one on average and up to 1.1 eV off, and five vacancies other than O's in compounds with a gap were 0.2 to 1.1 eV too low; no alloy or metallic compound was checked, and of magnetic compounds only two oxides, whose O vacancies were 0.3 and 0.9 eV too high."}, "notes": ["It is in a supercell of 60 atoms that repeats every 10.3 Å.", "In the compound the chemical potential of Y is at most its element's, and wherever it is lower, the vacancy costs less by as much.", "Only the neutral defect was calculated, though in a crystal with a gap a charged one may cost less.", "The values leave out spin–orbit coupling.", "The remaining notes are on the crystal's structure and ground state.", "With spin–orbit coupling a gap in r²SCAN is usually too narrow, so it needn't be nearer the real one than the gap without."], "caution": "Some of these results are doubtful; see the notes after them.", "values": {"formation_energy_with_its_atom_put_in_its_element_eV": 10.64, "the_same_with_no_atom_moved_eV": 14.56, "element_as": "hcp Y (space group P6_3/mmc, ferromagnetic in r²SCAN, unlike the real metal; the moments lower that metal by about 40 meV per Y atom)", "change_of_net_moment_muB": 1.0}, "structure": {"cell": {"a": 3.885, "c": 5.583}, "sites": [["Y", "1a", 0, 0, 0], ["Bi", "1c", 0.5, 0.5, 0.5], ["O", "2g", 0, 0.5, 0.2565], ["F", "2g", 0, 0.5, 0.7847]], "relaxed_in": "r²SCAN", "starting_structure": "a calculated one from the Materials Project"}, "ground_state": {"method": "r²SCAN", "program": "dft", "energy_above_hull_meV_per_atom": 100, "magnetic_order": "none"}, "notes_on_the_results": {"notes": ["Relaxing moves the nearest atoms: 4 F by 0.02 to 0.33 Å outwards; 4 O by 0.45 to 0.66 Å outwards. The distances that shorten by 0.4 Å or more, to under 3.6 Å, are 3 O–O from 3.87 to 3.11 Å, 6 O–O from 3.87 to 3.25 Å, 7 O–O from 3.88 to 3.40 Å, 4 F–F from 3.65 to 2.98 Å, 1 O–O from 3.89 to 3.47 Å, 3 F–F from 3.65 to 3.12 Å and 7 more, which may include new bonds. Further out, 2 O move by 0.8 Å.", "The crystal's gap in r²SCAN is 2.59 eV, and the vacancy leaves 1.0 empty states in it, about 0.5 eV above the valence band, and 2.0 empty states in it, about 1.1 eV above the valence band.", "Many real oxides, nitrides and halides trap a hole on one or two anions beside a cation's vacancy, and a functional without exact exchange tends to spread it. So such a vacancy's empty levels may lie much deeper in the gap, and nothing here shows that it is a shallow acceptor.", "One Bi lies 6.7 Å away, about as far as the supercell reaches, yet its bond to one O, which is 4.6 Å from the defect, goes from 2.37 to 2.16 Å. So the distortion may be that of the defect and its copies together, and a lone one's may differ. A learned potential (PET-OMat) gave DFT its first guess. It also pushed the atoms around this vacancy to look for other minima, and the lowest that it reached in that way led DFT to the form that counts. Such a search can miss a still lower one. Six further starting structures for DFT had a new bond between two of the vacancy's anions, or one anion moved into the empty site. Those gave no clearly lower form. Also relaxed: the same site from a starting structure with bonded anions, 0.13 eV higher (its largest move is O's 0.65 Å); the same site from a starting structure with bonded anions, 0.17 eV higher (its largest move is O's 0.55 Å); the same site from its first guess, 0.39 eV higher (its largest move is O's 0.41 Å); the same site from a starting structure with bonded anions, 0.49 eV higher.", "The remaining notes are on the crystal's structure and ground state.", "Without spin–orbit coupling, a wide gap in r²SCAN of an oxide of Bi is typically within about 10% of the measured edge of absorption."]}, "run_times": {"this_property": ["The learned potential PET-OMat, relaxations of a supercell with a vacancy (59 atoms, 1 defect position): 50 s on 16 vCPUs (AMD EPYC).", "r²SCAN relaxation in a fixed cell, 17 runs (2×2×2 k-mesh): from 22 s (59 atoms, 18 steps) to 1.9 min (59 atoms, 24 steps) on 16 vCPUs, summing to 15 min.", "r²SCAN single point, 21 runs (59 atoms, spin-polarised): from 12 s (2×2×2 k-mesh) to 1.7 min (3×3×3 k-mesh) on 16 vCPUs, summing to 9.6 min.", "r²SCAN single point, 2 runs (6 atoms): 4 s (80 k-points) and 4 s (270 k-points) on 4 vCPUs (AMD EPYC).", "Together these used 6.8 vCPU-hours.", "Its runs, timed or not, include those on the perfect crystal, but not any shared ones behind its element's energy."]}}